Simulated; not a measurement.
{"formula": "AgS2", "space_group": "C2/m", "property": "spin–orbit splittings at the band edges", "method": {"name": "r²SCAN with spin–orbit coupling", "program": "dft", "known_error": "In our tests on 11 semiconductors with no atom heavier than tellurium, r²SCAN's split-off energies were typically 5% under the measured ones (in Carrier and Wei, arXiv:cond-mat/0403409), while its gaps are usually too narrow, and its spin splittings have had only one test against measurement (Sakano et al., arXiv:1205.3005)."}, "notes": ["The bands, and so the gap, were made self-consistent with spin–orbit coupling, with no atom moved.", "The crystal has an inversion, which with time reversal keeps every level twofold, so no band's spins are split.", "Coordinates of k are in the reciprocal axes of the conventional cell.", "The remaining notes are on the crystal's structure and ground state.", "r²SCAN+rVV10 puts Cu's and Ag's filled d levels too high, so such a compound's gap is typically 0.6 to 1.1 eV too narrow, and can close."], "caution": "The crystal's structure or ground state is in some doubt; see the notes after the results.", "structure": {"cell": {"a": 10.603, "b": 3.672, "c": 7.684, "beta": 123}, "sites": [["Ag", "4i", 0.1318, 0, 0.494], ["S", "4i", 0.2974, 0, 0.2375], ["S", "4i", 0.4849, 0, 0.2282]], "relaxed_in": "r²SCAN+rVV10", "starting_structure": "a calculated one from the Alexandria database"}, "values": {"r²SCAN_gap_without_the_coupling_eV": 0.13, "r²SCAN_gap_with_the_coupling_eV": 0.13, "valence_top_at": "near k = (0.43, 0, −0.31)", "conduction_bottom_at": "near k = (1, 0.28, 0)", "valence_spin_splitting_meV": 0, "valence_spin_splitting_coefficient_α_eV_Å": 0, "conduction_spin_splitting_meV": 0, "conduction_spin_splitting_coefficient_α_eV_Å": 0}, "ground_state": {"method": "r²SCAN+rVV10", "program": "dft", "energy_above_hull_meV_per_atom": 91, "magnetic_order": "none"}, "notes_on_the_results": {"notes": ["Without the coupling, neither edge is a threefold level that lies clear of the other bands, so no split-off energy is given.", "The remaining notes are on the crystal's structure and ground state.", "The crystal lies 91 meV per atom above another structure of this formula, one built by analogy in space group Pa-3."]}, "run_times": {"this_property": ["r²SCAN single point, 2 runs (6 atoms): 6 s (72 k-points) and 7 s (300 k-points) on 4 vCPUs.", "r²SCAN single point with band energies (6 atoms, 200 k-points, bands at 272 k-points): 26 s on 16 vCPUs (Intel Xeon).", "r²SCAN single point with band energies, 3 runs (6 atoms, 200 k-points): from 6 s (bands at 15 k-points) to 22 s (bands at 20 k-points) on 4 vCPUs, summing to 35 s.", "r²SCAN+SOC single point with band energies (6 atoms, 120 k-points, with a search for the band edges over many further k-points): 11 s on 16 vCPUs (Intel Xeon).", "Together these used 13 vCPU-minutes."]}}